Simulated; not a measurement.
{"fragment": "AlBrCl", "formula": "AlBrCl", "face": "D0₂₃-ZrAl₃(110)", "about": "Part of a network of reactions for the thermal atomic layer deposition of ZrAl3 on itself. The slab was cut from the crystal at rev-vdW-DF2's lattice (a = 4.007, c = 17.296 Å), and is 8.6 Å thick, with its lowest 57% of atoms held and Al outermost. In rev-vdW-DF2 it had the lowest surface energy of 26 endings of 5 low-index faces that aren't polar, each in its smallest cell, at chemical potentials midway between those of the film's equilibria with its two neighbouring solids. In rev-vdW-DF2's tests of this slab with Cl, CO and an adatom, a finer k-mesh than the energies' moved an energy of adsorption by up to 0.03 eV (1.9%), a wider cell (where the site was the same) by 0.01 eV (0.7%), and more held layers by 0.05 eV (3.6%), where the percentages are of those energies' mean size. The film is taken to be this form of the crystal, though it may grow in another, or be amorphous.", "method": "Plane-wave PAW DFT. rev-vdW-DF2 made the structures and vibrations, from starts that learned potentials proposed, and r²SCAN+rVV10, optB88-vdW and RPBE are single points on those structures. optB88-vdW is close kin to rev-vdW-DF2, so their agreement shows little, and RPBE has no dispersion, so it binds large fragments too weakly. A star marks what is adsorbed. Each fragment is alone in its cell on a clean face, where a film that grows is crowded and rough. Energies are electronic, with no zero-point energy unless they say so. The slab is Al66Zr18, with its lowest 48 atoms held, in a cell of 1.47 nm² by 25 Å, with a dipole correction. Its k-mesh is 2×2 shifted for structures and 3×3 shifted for energies, which are extrapolated from a Gaussian smearing of 0.2 eV. Each energy had a search for lower electronic states. rev-vdW-DF2's also tested for a magnet, and the other methods have spin only where it found one. Free molecules and solids were relaxed in rev-vdW-DF2 too, in cells and meshes of their own, and each method has one cutoff for them and the slab. Atoms count as bonded within 1.22 times the sum of their covalent radii plus 0.1 Å, and hollows of different stacking aren't told apart. Wavenumbers are with the slab held still, so by the reduced mass the stretch of a bond to one of its atoms is too low, by up to about half where that atom is much the lighter.", "search": "The learned potential PET-MAD relaxed 112 starts, which were made by docking it at random sites. It then tried 64 changes to the lowest. Another learned potential relaxed 144 more starts. DFT relaxed 5 of the proposed structures.", "known_errors": ["Against 9 binding energies of H, O and small molecules on Ru, Rh and Ir, derived from measurements, the mean absolute error was 0.33 eV (29% of the mean size) in rev-vdW-DF2, 0.49 (43%) in r²SCAN+rVV10, 0.33 (29%) in optB88-vdW and 0.29 (25%) in RPBE. In rev-vdW-DF2, all of them were too strong. RPBE's error is mostly that of NH₃ and two alkanes, which it binds too weakly or not at all. In rev-vdW-DF2, 7 differences between them of over 0.2 eV (0.61 on average) were 25% off, and 100% had the right sign. So rev-vdW-DF2 missed our pass mark (0.2 eV and 25%, with differences under 50% off and 85% right in sign). Trends between faces are barely tested. No measured case had a halogen, a precursor or a large ligand, or was on Mo or a compound.", "In all 26 whole reactions that were checked against tabulated enthalpies (of metal halides, carbonyls and RuO₄), all four methods put the way from the gaseous precursor to the film too far uphill, by a mean 1.6 to 1.9 eV a molecule (47% to 57% of the mean size). Their spread doesn't show this error, and how it's shared among the steps is unknown.", "A random 75 early fragments were searched again, about three times as hard and from another seed. In rev-vdW-DF2 that found a state over 0.1 eV lower (3% of a mean formation energy) in 6 of them, by at most 0.8 eV. The larger ones among them had had about 50 to 65 starts on PET-MAD, where later ones have 112."], "first_starts_that_became_something_else_on_PET-MAD": {"AlCl* + Br*": 7, "AlBr* + Cl*": 4}, "formation_energy_eV": {"reaction": "Al(solid) + HBr(g) + HCl(g) → AlBrCl* + H2(g)", "rev-vdW-DF2": -3.48, "r²SCAN+rVV10": -3.58, "optB88-vdW": -3.64, "RPBE": -2.89, "range": "0.75 eV, 22% of their mean size (0.16 eV without RPBE)", "signs": "agree"}, "in_rev-vdW-DF2": {"bonded": "Al to 4 Al and 1 Zr; Br to 1 Al; Cl to 1 Al", "bonds_to_the_slab_Å": {"Al1–Zr(s)": [2.7], "Al1–Al(s)": [2.92, 2.94, 2.95, 2.97], "Br2–Al(s)": [2.88], "Cl3–Al(s)": [2.64]}, "own_bonds_Å": {"Al1–Br2": 2.39, "Al1–Cl3": 2.23}, "bader_charge_e": -0.72, "bader_charges_e": {"Al1": 0.92, "Br2": -0.78, "Cl3": -0.85}, "work_function_eV": {"clean": 4.21, "with_it": 4.44}, "d_band_centre_of_the_bonded_atoms_when_clean_eV": 1.24, "largest_move_of_a_slab_atom_Å": 0.12, "wavenumbers_cm-1": "30 37 58 87 104 133 166 347 401", "structure_Å": "Al1 0.00 0.00 1.20; Br2 -1.82 -0.04 2.74; Cl3 1.92 -0.14 2.34; Zr(s) -0.15 0.10 -1.50; Al(s) -0.65 2.61 0.02; Al(s) -2.65 0.58 0.05; Al(s) 2.52 -0.42 -0.22; Al(s) 0.42 -2.51 -0.32"}, "run_times": ["a search for a fragment's poses with the learned potential PET-MAD (87 atoms): 612 s on 16 vCPUs (Intel Xeon).", "relaxations with a learned potential, and not DFT (87 atoms): 30 s on one shared H100.", "rev-vdW-DF2 relaxation of a slab, 6 runs (84 to 87 atoms): 34 to 170 s each on 16 vCPUs (AMD EPYC, Intel Xeon).", "rev-vdW-DF2 single point on a slab, with a search for lower electronic states, 3 runs (84 to 87 atoms): 63 to 474 s each on 16 vCPUs (AMD EPYC, Intel Xeon).", "r²SCAN+rVV10 single point on a slab, with a search for lower electronic states, 2 runs (84 to 87 atoms): 99 to 239 s each on 16 vCPUs (AMD EPYC, Intel Xeon).", "optB88-vdW single point on a slab, with a search for lower electronic states, 2 runs (84 to 87 atoms): 40 to 56 s each on 16 vCPUs (AMD EPYC).", "RPBE single point on a slab, with a search for lower electronic states, 2 runs (84 to 87 atoms): 31 to 35 s each on 16 vCPUs (AMD EPYC, Intel Xeon).", "rev-vdW-DF2 force constants of an adsorbate by finite differences in the DFT code (87 atoms): 183 s on 16 vCPUs (AMD EPYC)."]}